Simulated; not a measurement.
{"formula": "TaVCrRu", "space_group": "P4mm", "property": "plasma frequency and Fermi velocity", "method": {"name": "r²SCAN", "program": "The DFT code and BoltzTraP2 26.3.1", "known_error": "In our tests on 28 metals, its plasma frequencies missed the measured ones by 13% in the median and were mostly too high, most of all in the magnets Fe and FeSn, at 1.7 and 2.6 times the measured."}, "notes": ["BoltzTraP2 interpolated the bands from 2048 irreducible k-points. The sums over the Fermi surface are at 300 K, without spin–orbit coupling. The plasma frequency is Drude's, unscreened. All electrons are taken to have one mean free path λ, which isn't calculated. Correlations that make electrons heavier are left out.", "The remaining notes are on the crystal's structure and ground state.", "r²SCAN puts the magnetic metals Cr, Fe and Co too low in energy beside many of their compounds, so one that has been made can seem unstable, most of all where that element is among its competing phases."], "values": {"plasma_frequency_eV": 3.81, "rms_fermi_velocity_1e5_m_per_s": 4.92, "resistivity_times_mean_free_path_1e-16_ohm_m2": 18.6, "lowest_plasma_frequency_eV": 3.53, "highest_plasma_frequency_eV": 3.94, "resistivity_times_mean_free_path_along_best_axis_1e-16_ohm_m2": 18.2, "resistivity_times_mean_free_path_along_worst_axis_1e-16_ohm_m2": 19.3}, "structure": {"cell": {"a": 3.027, "c": 6.096}, "sites": [["Ta", "1a", 0, 0, 0], ["V", "1a", 0, 0, 0.4791], ["Cr", "1b", 0.5, 0.5, 0.2542], ["Ru", "1b", 0.5, 0.5, 0.731]], "relaxed_in": "r²SCAN", "starting_structure": "a calculated one from the Alexandria database"}, "ground_state": {"method": "r²SCAN", "program": "dft", "energy_above_hull_meV_per_atom": 54, "magnetic_order": "none"}, "notes_on_the_results": {"notes": ["The plasma frequency is 3.94 eV in the ab plane and 3.53 along c, with a root mean square of 3.81. On their own k-mesh, these sums have 0.32 states per eV and atom at the Fermi level.", "The resistivity times λ is 18.2 × 10⁻¹⁶ Ω m² in the ab plane and 19.3 along c, with a harmonic mean of 18.6."]}, "run_times": {"this_property": ["r²SCAN single point with band energies, 6 runs (4 atoms, 810 k-points): from 12 s (bands at 126 k-points) to 20 s (bands at 798 k-points) on 4 vCPUs (AMD EPYC), summing to 88 s.", "r²SCAN single point with band energies (4 atoms, 810 k-points, bands at 2,048 k-points): 12 s on 16 vCPUs (AMD EPYC).", "BoltzTraP2, band interpolation and Boltzmann transport, 4 runs (4 atoms, 6 bands): from 6 s (126 irreducible k-points) to 35 s (2,048 irreducible k-points) on 4 vCPUs (AMD EPYC), summing to 57 s.", "Together these used 13 vCPU-minutes."]}}